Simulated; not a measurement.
{"formula": "YBiO3", "space_group": "C2/m", "property": "Seebeck coefficient against doping and temperature", "of": {"carriers": "holes"}, "method": {"name": "Boltzmann equation at a constant relaxation time, on r²SCAN's bands with spin–orbit coupling", "program": "The DFT code and BoltzTraP2 26.3.1", "known_error": "In our only tests with gaps over 1 eV in r²SCAN, on three oxides and TiCoSb, whose gaps reach 2.2 eV, it fell short of all 14 measured coefficients, typically by a third."}, "notes": ["BoltzTraP2 interpolated the bands from 352 k-points that symmetry leaves distinct, and misses further points near the edges by about 1 meV.", "Each mass is that of one parabolic band with as many holes and the same conductivity or Seebeck coefficient.", "The values without an axis are for grains of all orientations side by side. In so low a symmetry the axes are the conductivity's principal ones, which are found anew at each doping and temperature.", "While one sign of carrier conducts, the coefficient depends on how the relaxation time changes with energy, and not on its length. The second set of values has scattering in proportion to the density of states, which in doped crystals missed measurements by more, nearly always falling short, and sometimes had the wrong sign.", "The highest power factor is sought among the dopings of 10¹⁷ to 10²¹ per cm³ that give the coefficient the carriers' own sign, and leave the Fermi level within 0.5 eV of the gap.", "Doping only moves the Fermi level in the static crystal's bands, which is crude at 10²¹ per cm³. Phonon drag and polarons are left out, and whether the crystal can be so doped or so heated isn't calculated.", "The remaining notes are on the crystal's structure and ground state.", "With spin–orbit coupling a gap in r²SCAN is usually too narrow, so it needn't be nearer the real one than the gap without."], "caution": "The crystal's structure or ground state is in some doubt; see the notes after the results.", "structure": {"cell": {"a": 12.012, "b": 4.039, "c": 6.728, "beta": 97.13}, "sites": [["Y", "4i", 0.1298, 0, 0.4111], ["Bi", "4i", 0.3681, 0, 0.1423], ["O", "4i", 0.052, 0, 0.7092], ["O", "4i", 0.1894, 0, 0.1058], ["O", "4i", 0.3304, 0, 0.466]], "relaxed_in": "r²SCAN", "starting_structure": "a calculated one from the Alexandria database"}, "values": {"net_doping_per_cm3": [1e+18, 1e+19, 1e+20, 1e+21], "seebeck_coefficient_microvolt_per_K": {"300 K": [666, 467, 270, 85], "600 K": [728, 529, 331, 137], "900 K": [765, 566, 368, 173]}, "seebeck_coefficient_with_scattering_by_density_of_states_microvolt_per_K": {"300 K": [642, 444, 250, 72], "600 K": [707, 508, 310, 115], "900 K": [740, 542, 343, 146]}, "seebeck_coefficient_by_axis_microvolt_per_K": {"best conducting": {"300 K": [662, 463, 266, 92], "600 K": [737, 539, 341, 149], "900 K": [778, 580, 381, 187]}, "second": {"300 K": [669, 470, 274, 76], "600 K": [714, 515, 316, 116], "900 K": [741, 543, 344, 144]}, "third": {"300 K": [668, 470, 274, 95], "600 K": [743, 544, 347, 157], "900 K": [787, 589, 391, 198]}}, "conductivity_over_relaxation_time_1e18_per_ohm_m_s": {"300 K": [0.011, 0.11, 1.1, 10], "600 K": [0.0099, 0.099, 0.98, 9.1], "900 K": [0.0087, 0.087, 0.87, 8.0]}, "conductivity_over_relaxation_time_by_axis_1e18_per_ohm_m_s": {"best conducting": {"300 K": [0.015, 0.15, 1.5, 14], "600 K": [0.014, 0.14, 1.4, 14], "900 K": [0.013, 0.13, 1.3, 13]}, "second": {"300 K": [0.015, 0.15, 1.5, 13], "600 K": [0.013, 0.13, 1.2, 11], "900 K": [0.01, 0.1, 1.0, 8.7]}, "third": {"300 K": [0.0032, 0.032, 0.31, 3.0], "600 K": [0.003, 0.03, 0.3, 2.9], "900 K": [0.0029, 0.029, 0.29, 2.8]}}, "fermi_level_below_the_valence_band_top_eV": {"300 K": [-0.14, -0.08, -0.02, 0.08], "600 K": [-0.33, -0.21, -0.09, 0.06], "900 K": [-0.54, -0.36, -0.18, 0.03]}, "conductivity_mass_in_electron_masses": {"300 K": [2.5, 2.5, 2.6, 2.8], "600 K": [2.8, 2.8, 2.9, 3.1], "900 K": [3.2, 3.2, 3.3, 3.5]}, "seebeck_mass_in_electron_masses": {"300 K": [3.8, 3.8, 3.7, 3.0], "600 K": [3.1, 3.1, 3.0, 2.7], "900 K": [2.7, 2.7, 2.7, 2.5]}, "highest_power_factor_over_relaxation_time_1e10_W_per_m_K2_s": {"300 K": 10, "600 K": 18, "900 K": 24}, "doping_at_that_power_factor_per_cm3": {"300 K": 3e+20, "600 K": 6e+20, "900 K": 9e+20}, "seebeck_coefficient_at_that_power_factor_microvolt_per_K": {"300 K": 167, "600 K": 178, "900 K": 179}, "gap_of_these_bands_eV": 2.47}, "ground_state": {"method": "r²SCAN", "program": "dft", "energy_above_hull_meV_per_atom": 74, "magnetic_order": "none"}, "notes_on_the_results": {"notes": ["The bands have a gap of 2.47 eV, against a gap of 2.68 eV without spin–orbit coupling.", "Within 0.3 eV of their top, the valence bands have maxima at a point near k = (0.01, 0.43, 0) (2 valleys). Here k is in the reciprocal axes of the conventional cell. Valleys with a barrier of under 15 meV between them count as one.", "The remaining notes are on the crystal's structure and ground state.", "Another structure of this formula, one built by analogy in space group C2/c, lies 23 meV per atom below the crystal.", "Without spin–orbit coupling, a wide gap in r²SCAN of an oxide of Bi is typically within about 10% of the measured edge of absorption."]}, "run_times": {"this_property": ["r²SCAN+SOC single point with band energies, 3 runs (10 atoms, 60 k-points): from 10 s (bands at 80 k-points) to 54 s (bands at 212 k-points) on 16 vCPUs (Intel Xeon), summing to 86 s.", "BoltzTraP2, band interpolation and Boltzmann transport (10 atoms, 6 bands, 352 irreducible k-points): 7 s on 4 vCPUs (AMD EPYC).", "BoltzTraP2, band interpolation and search for valleys (10 atoms, 6 bands, 352 irreducible k-points): 5 s on 4 vCPUs (AMD EPYC).", "Together these used 24 vCPU-minutes."]}}